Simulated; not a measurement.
{"formula": "Zr4Fe7Si6", "space_group": "Im-3m", "property": "electric field gradients and quadrupole couplings", "method": {"name": "r²SCAN", "program": "dft", "known_error": "In our tests on 74 crystals, none a known magnet or with a U, 83 quadrupole couplings lay typically 10% from the measured ones, but small ones can be far off, and in four salts with nearly degenerate d orbitals Fe's Mössbauer splittings were mostly 1.6 to 3 times too large."}, "notes": ["The gradients are for atoms at rest. Vzz is the tensor's principal value of largest size. A coupling is the size of eQVzz/h, for the isotope's tabulated quadrupole moment Q (Stone, IAEA, INDC(NDS)-0833, 2021). A site's number counts its element's sites in the structure's order.", "The remaining notes are on the crystal's structure and ground state.", "r²SCAN puts the magnetic metals Cr, Fe and Co too low in energy beside many of their compounds, so one that has been made can seem unstable, most of all where that element is among its competing phases.", "A non-collinear magnetic order, of which none was calculated, may be lower.", "r²SCAN can give a metal moments that are too large, or that the real one lacks, and can choose the wrong order."], "caution": "Some of these results are doubtful; see the notes after them.", "values": {"sites": {"Zr": {"Vzz_1e21_V_per_m2": 13.2, "asymmetry": 0.03, "Vzz_axis": "along ⟨111⟩", "isotope": "91Zr", "quadrupole_coupling_size_MHz": 56.2, "highest_NQR_line_MHz": 16.8}, "Fe1": {"Vzz_1e21_V_per_m2": 2.15, "asymmetry": 0.88}, "Fe2": {"Vzz_1e21_V_per_m2": 0.62, "asymmetry": 0.38}, "Si": {"Vzz_1e21_V_per_m2": 3.0, "asymmetry": 0.19}}}, "structure": {"cell": {"a": 7.843}, "sites": [["Zr", "8c", 0.25, 0.25, 0.25], ["Fe", "2a", 0, 0, 0], ["Fe", "12d", 0.25, 0, 0.5], ["Si", "12e", 0.3244, 0, 0]], "relaxed_in": "r²SCAN", "starting_structure": "a calculated one from the Alexandria database"}, "ground_state": {"method": "r²SCAN", "program": "dft", "energy_above_hull_meV_per_atom": 80, "magnetic_order": "antiferromagnetic", "kind_of_order_is_decided_in_this_method": false}, "notes_on_the_results": {"notes": ["Among the atoms of Zr, Vzz lies along 4 different directions.", "At Fe1, Fe2 and Si, a coarser mesh of k-points may change the gradient by up to a quarter, or by 0.04 × 10²¹ V/m² where it is small.", "The gradients are those of the magnetic state, whose order, uneven filling of the orbitals or slight distortion can give a site a gradient or an asymmetry that the structure's symmetry forbids. Where it makes a site's atoms differ, the largest is given. Vzz runs from −0.45 to +0.62 at Fe2 and from +2.63 to +3.00 at Si. An NQR line leaves out the hyperfine field of that order, which would split it.", "Where the asymmetry is near 1, Vzz's sign and axis say little.", "The remaining notes are on the crystal's structure and ground state.", "The magnetic order is undecided, since the lowest states are too close to rank with confidence.", "In its magnetic order, a distortion strains the crystal by up to 0.5% and shifts atoms by up to 0.02 Å, which is averaged out in the structure that is given."]}, "run_times": {"this_property": ["r²SCAN single point with electric field gradients, 2 runs (34 atoms, spin-polarised): 59 s (108 k-points) and 79 s (200 k-points) on 16 vCPUs (AMD EPYC)."]}}